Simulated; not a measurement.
{"formula": "CoAlF5", "space_group": "Immm", "property": "relaxed structure and formation energy", "method": {"name": "r²SCAN+U (U = 2.3 eV on Co)", "program": "dft", "known_error": "On oxides and halides with a U in our tests, it missed measured formation enthalpies by 0.03 eV per atom and volumes by 1% on average. Its competing phases and elements may have used any of our builds. Put on one zero, their energies agreed within 0.13 meV per atom in nine of ten, but about one magnetic run in fifty ended in another state."}, "notes": ["The hull is built from a list of measured and predicted phases of these elements, in the same method. Most of those were relaxed by a learned potential and then loosely by DFT, which in a few left the potential's cell as it was.", "The energies of the metals with a U, and of O₂, F₂ and Cl₂, each have a shift that is fitted to measured formation enthalpies.", "In our tests on fluorides of Cr and Co, the method favoured the metal's higher valence by about 0.2 eV per metal atom, which bears on the energy above the hull.", "A label such as F1 counts that element's sites, in the structure's order.", "The formation energy is relative to Co's fitted energy, fcc Al and F₂'s fitted energy.", "The relaxed crystal is itself among the listed phases, one from the Materials Project.", "Its gap is called direct or indirect in the zone of the magnetic cell, which is twice as large as the crystal's primitive cell and folds its bands.", "In our tests on five chlorides and bromides, the gap in r²SCAN with a U was up to 1.5 eV too narrow. We have tested no fluoride, whose gap may be several eV too narrow.", "r²SCAN+U can choose the wrong magnetic order, or give one to a crystal that really has none."], "caution": "Some of these results are doubtful; see the notes after them.", "values": {"formation_energy_eV_per_atom": -3.192, "energy_above_hull_meV_per_atom": 42, "band_gap_eV": 3.96, "gap_is_direct": true, "least_direct_gap_eV": 3.96, "density_g_per_cm3": 3.71, "volume_Å3_per_atom": 11.56, "magnetic_order": "antiferromagnetic", "kind_of_order_is_decided_in_this_method": true, "net_moment_μB_per_formula_unit": 0.0, "dimensions_of_bonding": 3, "is_polar": false, "nearest_neighbours_Å": {"Al–F": 1.77, "Co–F": 1.94}, "neighbours": {"Co": "6 F (2 at 1.94 and 4 at 2.16 Å) [CoF₆ octahedron, uneven bonds, angles 71 to 109°]", "Al": "6 F (2 at 1.77, 2 at 1.78 and 2 at 1.82 Å) [AlF₆ octahedron]", "F1": "2 Al at 1.77 Å (180° apart)", "F2": "1 Al at 1.82 Å and 2 Co at 2.16 Å", "F3": "1 Al at 1.78 Å and 1 Co at 1.94 Å (Al–F–Co 180°)"}, "shortest_distances_of_other_pairs_Å": {"Co–Co": 3.53, "Al–Al": 3.53, "Co–Al": 3.55}, "lowest_mixture_of_other_formulas": [{"formula": "AlF3", "space_group": "R-3c", "share_of_atoms": 0.571, "formation_energy_eV_per_atom": -3.886, "structure_is_from": "the Materials Project"}, {"formula": "CoF2", "space_group": "P4_2/mnm", "share_of_atoms": 0.429, "formation_energy_eV_per_atom": -2.363, "structure_is_from": "the Materials Project"}], "energy_above_that_mixture_meV_per_atom": 42}, "structure": {"cell": {"a": 3.533, "b": 6.147, "c": 7.45}, "sites": [["Co", "2a", 0, 0, 0], ["Al", "2c", 0.5, 0.5, 0], ["F", "2d", 0.5, 0, 0.5], ["F", "4h", 0, 0.2968, 0.5], ["F", "4i", 0, 0, 0.2605]], "relaxed_in": "r²SCAN+U (U = 2.3 eV on Co)", "before_relaxation": {"source": "a calculated one from the Materials Project", "space_group": "Immm", "cell": {"a": 3.566, "b": 6.314, "c": 7.516}, "sites": [["Co", "2a", 0, 0, 0], ["Al", "2c", 0.5, 0.5, 0], ["F", "2d", 0.5, 0, 0.5], ["F", "4h", 0, 0.294, 0.5], ["F", "4i", 0, 0, 0.2593]]}}, "notes_on_the_results": {"notes": ["A learned potential took the first steps in at least one of the crystal's relaxations, and DFT finished the one that gave this structure. The crystal may be unstable against a distortion of lower symmetry.", "Through its 6 F, Co shares edges with 2 Co, and corners with 6 Al. Through its 6 F, Al shares corners with 6 Co and 2 Al (Al–F–Al 180°).", "Another structure of this formula, one built by analogy in space group Cmcm, lies 1 meV per atom below the crystal, which counts as a tie, and has nearly the same volume.", "Occupations of the d shells' natural orbitals, out of 1 for each spin, with U = 2.3 eV on Co: Co, majority 1.00 × 4, 0.99 and minority 1.00, 0.99, 0.09, 0.06, 0.03.", "The electrons with a U may settle in several states, and this is the lowest that a search found in this cell.", "The search for the ground state also went on from the structure and moments of another calculation of this crystal, which had ended lower than its usual starts, and whose times aren't counted here. That calculation began from the same starting structure."]}, "run_times": {"relaxation_and_ground_state": ["r²SCAN+U single point, 15 runs: from 5 s (7 atoms, 120 k-points, light settings) to 15 s (7 atoms, 120 k-points, spin-polarised) on 4 vCPUs (AMD EPYC), summing to 2.2 min.", "r²SCAN+U single point, 9 runs (spin-polarised): from 4 s (14 atoms, 32 k-points, light settings) to 17 s (14 atoms, 243 k-points) on 16 vCPUs, summing to 79 s.", "r²SCAN+U search for the lowest filling of the orbitals, 3 runs (spin-polarised, light settings): from 7 s (14 atoms, 16 k-points) to 48 s (7 atoms, 36 k-points) on 4 vCPUs (AMD EPYC), summing to 87 s.", "r²SCAN+U search for the lowest filling of the orbitals (14 atoms, 18 k-points, spin-polarised, light settings): 6 s on 16 vCPUs (Intel Xeon).", "r²SCAN+U relaxation, 3 runs (7 atoms, spin-polarised): from 10 s (144 k-points, 6 steps) to 15 s (120 k-points, 4 steps) on 4 vCPUs (AMD EPYC), summing to 35 s.", "r²SCAN+U relaxation, 4 runs (spin-polarised): from 8 s (14 atoms, 60 k-points, 4 steps) to 11 s (7 atoms, 480 k-points, 2 steps) on 16 vCPUs, summing to 40 s.", "r²SCAN+U single point with band energies, 2 runs (14 atoms, 243 k-points, spin-polarised): 14 s (bands at 107 k-points) and 17 s (bands at 15 k-points) on 16 vCPUs (Intel Xeon).", "Together these used 59 vCPU-minutes."]}}